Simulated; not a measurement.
{"formula": "CaTiSeO6", "space_group": "P-31c", "property": "electric field gradients and quadrupole couplings", "method": {"name": "r²SCAN", "program": "dft", "known_error": "In our tests on 74 crystals, 83 quadrupole couplings of various elements lay typically 10% from the measured ones, and within 25% four times in five, though small ones can be far off."}, "notes": ["The gradients are for atoms at rest. Vzz is the tensor's principal value of largest size. A coupling is the size of eQVzz/h, for the isotope's tabulated quadrupole moment Q (Stone, IAEA, INDC(NDS)-0833, 2021).", "The remaining notes are on the crystal's structure and ground state.", "The gap in r²SCAN is typically 20 to 30% too narrow, by our tests."], "values": {"sites": {"Ca": {"Vzz_1e21_V_per_m2": -1.37, "asymmetry": 0.0, "isotope": "43Ca", "quadrupole_coupling_size_MHz": 1.35, "highest_NQR_line_MHz": 0.29}, "Ti": {"Vzz_1e21_V_per_m2": 3.25, "asymmetry": 0.0, "Vzz_axis": "along c", "isotope": "49Ti", "quadrupole_coupling_size_MHz": 19.4, "highest_NQR_line_MHz": 4.16}, "Se": {"Vzz_1e21_V_per_m2": -0.21, "asymmetry": 0.0}, "O": {"Vzz_1e21_V_per_m2": 13.0, "asymmetry": 0.21, "isotope": "17O", "quadrupole_coupling_size_MHz": 8.07, "highest_NQR_line_MHz": 2.4}}}, "structure": {"cell": {"a": 5, "c": 9.957}, "sites": [["Ca", "2b", 0, 0, 0], ["Ti", "2c", "1/3", "2/3", 0.25], ["Se", "2d", "2/3", "1/3", 0.25], ["O", "12i", 0.0238, 0.388, 0.6469]], "relaxed_in": "r²SCAN", "starting_structure": "a calculated one from the Alexandria database"}, "ground_state": {"method": "r²SCAN", "program": "dft", "energy_above_hull_meV_per_atom": 113, "magnetic_order": "none"}, "run_times": {"this_property": ["r²SCAN single point with electric field gradients (18 atoms, 256 k-points): 13 s on 4 vCPUs (AMD EPYC)."]}}